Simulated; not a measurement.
{"fragment": "Ru(cyclo[C(CH2)CHCHCHCH])", "formula": "RuC6H6", "face": "Ru(0001)", "about": "Part of a network of reactions for the thermal atomic layer deposition of Ru on itself. The slab was cut from the crystal at rev-vdW-DF2's lattice (a = 2.711, c = 4.276 Å), and is 6.4 Å thick, with its lowest 50% of atoms held. In rev-vdW-DF2's tests of this slab with Cl, CO and an adatom, a finer k-mesh than the energies' moved an energy of adsorption by up to 0.01 eV (0.5%), a wider cell (where the site was the same) by 0.01 eV (0.6%), and more held layers by 0.07 eV (3.3%), where the percentages are of those energies' mean size.", "method": "Plane-wave PAW DFT. rev-vdW-DF2 made the structures and vibrations, from starts that learned potentials proposed, and r²SCAN+rVV10, optB88-vdW and RPBE are single points on those structures. optB88-vdW is close kin to rev-vdW-DF2, so their agreement shows little, and RPBE has no dispersion, so it binds large fragments too weakly. A star marks what is adsorbed. Each fragment is alone in its cell on a clean face, where a film that grows is crowded and rough. Energies are electronic, with no zero-point energy unless they say so. The slab is Ru64, with its lowest 32 atoms held, in a cell of 1.02 nm² by 25 Å, with a dipole correction. Its k-mesh is 2×2 shifted for structures and 3×3 shifted for energies, which are extrapolated from a Gaussian smearing of 0.2 eV. Each energy had a search for lower electronic states. rev-vdW-DF2's also tested for a magnet, and the other methods have spin only where it found one. Free molecules and solids were relaxed in rev-vdW-DF2 too, in cells and meshes of their own, and each method has one cutoff for them and the slab. Atoms count as bonded within 1.22 times the sum of their covalent radii plus 0.1 Å, and hollows of different stacking aren't told apart. Wavenumbers are with the slab held still, so by the reduced mass the stretch of a bond to one of its atoms is too low, by up to about half where that atom is much the lighter.", "search": "The learned potential PET-MAD relaxed 112 starts, which were made by docking it at random sites. It then tried 96 changes to the lowest. Another learned potential relaxed 144 more starts. DFT relaxed 4 of the proposed structures.", "known_errors": ["Against 9 binding energies of H, O and small molecules on Ru, Rh and Ir, derived from measurements, the mean absolute error was 0.33 eV (29% of the mean size) in rev-vdW-DF2, 0.49 (43%) in r²SCAN+rVV10, 0.33 (29%) in optB88-vdW and 0.29 (25%) in RPBE. In rev-vdW-DF2, all of them were too strong. RPBE's error is mostly that of NH₃ and two alkanes, which it binds too weakly or not at all. In rev-vdW-DF2, 7 differences between them of over 0.2 eV (0.61 on average) were 25% off, and 100% had the right sign. So rev-vdW-DF2 missed our pass mark (0.2 eV and 25%, with differences under 50% off and 85% right in sign). Trends between faces are barely tested. No measured case had a halogen, a precursor or a large ligand, or was on Mo or a compound.", "In all 26 whole reactions that were checked against tabulated enthalpies (of metal halides, carbonyls and RuO₄), all four methods put the way from the gaseous precursor to the film too far uphill, by a mean 1.6 to 1.9 eV a molecule (47% to 57% of the mean size). Their spread doesn't show this error, and how it's shared among the steps is unknown.", "A random 75 early fragments were searched again, about three times as hard and from another seed. In rev-vdW-DF2 that found a state over 0.1 eV lower (3% of a mean formation energy) in 6 of them, by at most 0.8 eV. The larger ones among them had had about 50 to 65 starts on PET-MAD, where later ones have 112."], "first_starts_that_became_something_else_on_PET-MAD": {"Ru(cyclo[CCHCH(CH2)CHCH])*": 1, "Ru(cyclo[CCH2CH(CH)CHCH])*": 1}, "formation_energy_eV": {"reaction": "Ru(solid) + 6 CH4(g) → Ru(cyclo[C(CH2)CHCHCHCH])* + 9 H2(g)", "rev-vdW-DF2": 5.87, "r²SCAN+rVV10": 6.4, "optB88-vdW": 5.94, "RPBE": 7.79, "range": "1.92 eV, 30% of their mean size (0.53 eV without RPBE)", "signs": "agree"}, "in_rev-vdW-DF2": {"bonded": "Ru to 3 Ru; C to 3 Ru", "bonds_to_the_slab_Å": {"Ru1–Ru(s)": [2.4, 2.4, 2.59], "C2–Ru(s)": [2.24, 2.44, 2.45]}, "own_bonds_Å": {"Ru1–C5": 2.23, "C2–C5": 1.48, "Ru1–C6": 2.27, "C5–C6": 1.45, "Ru1–C8": 2.28, "C6–C8": 1.42, "Ru1–C10": 2.28, "C8–C10": 1.44, "Ru1–C12": 2.27, "C5–C12": 1.45, "C10–C12": 1.42}, "bader_charge_e": -0.18, "bader_charges_e": {"Ru1": 0.24, "C2": -0.27, "C5": -0.08, "C6": -0.1, "C8": -0.1, "C10": -0.1, "C12": -0.1}, "work_function_eV": {"clean": 5.3, "with_it": 4.29}, "d_band_centre_of_the_bonded_atoms_when_clean_eV": -1.46, "largest_move_of_a_slab_atom_Å": 0.15, "wavenumbers_cm-1": "57 83 84 142 152 165 278 295 328 399 406 546 596 630 641 766 767 808 829 856 887 1020 1021 1040 1065 1126 1202 1225 1264 1314 1348 1393 1417 2592 2631 3122 3123 3148 3159", "poses_and_their_eV_above_it_on_the_structures_mesh": [["Ru to 3 Ru; C to 3 Ru", 0.0], ["Ru to 3 Ru; C to 1 Ru", 0.07], ["Ru to 3 Ru; C to 3 Ru; H to 1 Ru", 0.29]], "structure_Å": "Ru1 0.00 0.00 1.82; C2 2.78 -1.61 1.84; H3 2.89 -2.71 2.07; H4 3.78 -1.15 2.07; C5 1.75 -1.03 2.75; C6 0.56 -1.69 3.24; H7 0.29 -2.73 3.04; C8 -0.20 -0.75 3.97; H9 -1.16 -0.93 4.45; C10 0.52 0.50 3.99; H11 0.20 1.42 4.48; C12 1.73 0.32 3.26; H13 2.49 1.08 3.09; Ru(s) -1.31 -0.95 0.05; Ru(s) 0.17 1.61 0.05; Ru(s) 1.63 -0.94 0.04; Ru(s) 2.86 -3.23 0.02; Ru(s) 4.23 -0.86 0.02"}, "run_times": ["a search for a fragment's poses with the learned potential PET-MAD (77 atoms): 802 s on 16 vCPUs (AMD EPYC).", "relaxations with a learned potential, and not DFT (77 atoms): 27 s on one shared H100.", "rev-vdW-DF2 relaxation of a slab, 5 runs (64 to 77 atoms): 29 to 403 s each on 16 vCPUs (AMD EPYC).", "rev-vdW-DF2 single point on a slab, with a search for lower electronic states, 4 runs (64 to 77 atoms): 18 to 319 s each on 16 vCPUs (AMD EPYC).", "r²SCAN+rVV10 single point on a slab, with a search for lower electronic states, 2 runs (64 to 77 atoms): 115 to 153 s each on 16 vCPUs (AMD EPYC).", "optB88-vdW single point on a slab, with a search for lower electronic states, 2 runs (64 to 77 atoms): 35 to 55 s each on 16 vCPUs (AMD EPYC).", "RPBE single point on a slab, with a search for lower electronic states, 2 runs (64 to 77 atoms): 31 to 41 s each on 16 vCPUs (AMD EPYC).", "rev-vdW-DF2 force constants of an adsorbate by finite differences in the DFT code, 3 runs (77 atoms): 301 to 368 s each on 16 vCPUs (AMD EPYC)."]}